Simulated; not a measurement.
{"formula": "Ca10Ge6F", "space_group": "I-42m", "property": "magnetic moments under pressure", "method": {"name": "r²SCAN, from cells of slightly less and more volume with the shape and atoms relaxed, at 0 K", "program": "dft", "known_error": "In our tests of r²SCAN on three strongly magnetic metals, the net moment's fall with pressure was within 12% of the measured one in two of them, but three times too small in YFe₂, and in 29 crystals whose d ln m/d ln V was 1 or more, another meta-GGA found no magnetic order in half, and typically differed by a factor of two in the rest."}, "caution": "The crystal's structure or ground state is in some doubt; see the notes after the results.", "values": {"log_moment_slope_with_log_volume": null, "hydrostatic_bulk_modulus_GPa": 44.1}, "structure": {"cell": {"a": 7.721, "c": 14.531}, "sites": [["Ca", "4d", 0, 0.5, 0.25], ["Ca", "8i", 0.1665, 0.1665, 0.1017], ["Ca", "8i", 0.1791, 0.1791, 0.3896], ["Ge", "4c", 0, 0.5, 0], ["Ge", "8i", 0.1172, 0.1172, 0.7466], ["F", "2a", 0, 0, 0]], "relaxed_in": "r²SCAN", "starting_structure": "a calculated one from the Materials Project"}, "ground_state": {"method": "r²SCAN", "program": "dft", "energy_above_hull_meV_per_atom": 3, "magnetic_order": "ferromagnetic", "kind_of_order_is_decided_in_this_method": false}, "notes_on_the_results": {"notes": ["With 2% less and more volume (steps of 0.02 in ln V), and the shape and atoms relaxed, in the same magnetic order, the pressure changes by +0.92 and −0.85 GPa, which is a bulk modulus of 44.1 GPa. Each 1% of volume changes a by 0.27% and c by 0.46%.", "The moments are too weak for a slope, at 0.043 μB per atom. From the squeezed cell to the stretched one, the integral of the spin density's size is 0.039, 0.043 and 0.046 μB per atom.", "The remaining notes are on the crystal's structure and ground state.", "The magnetic order is undecided, since no order with opposed spins was tried. DFT often gives a metal weak moments that the real one lacks, so this one's may not be real."]}, "run_times": {"this_property": ["r²SCAN relaxation in a fixed cell, 7 runs (17 atoms, 200 k-points, spin-polarised): from 96 s (4 steps) to 2.1 min (3 steps) on 16 vCPUs, summing to 13 min."]}}